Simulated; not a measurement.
{"formula": "Sr3Rh4Sn13", "space_group": "Pm-3n", "property": "vacancy", "of": {"defect": "Rh vacancy", "charge": 0}, "method": {"name": "r²SCAN supercell, relaxed in a fixed cell", "program": "dft", "known_error": "In 25 pure metals the vacancy's energy was 0.3 eV from the measured one on average and up to 1.1 eV off; no alloy or metallic compound was checked, and of magnetic compounds only two oxides, whose O vacancies were 0.3 and 0.9 eV too high."}, "notes": ["It is in a supercell of 80 atoms that repeats every 14.0 Å.", "In the compound the chemical potential of Rh is at most its element's, and wherever it is lower, the vacancy costs less by as much.", "The values leave out spin–orbit coupling."], "values": {"formation_energy_with_its_atom_put_in_its_element_eV": 2.34, "the_same_with_no_atom_moved_eV": 2.6, "element_as": "fcc Rh (space group Fm-3m)", "change_of_net_moment_muB": 0.0}, "structure": {"cell": {"a": 9.865}, "sites": [["Sr", "6c", 0.25, 0, 0.5], ["Rh", "8e", 0.25, 0.25, 0.25], ["Sn", "2a", 0, 0, 0], ["Sn", "24k", 0, 0.1535, 0.2993]], "relaxed_in": "r²SCAN", "starting_structure": "a measured one from the Crystallography Open Database"}, "ground_state": {"method": "r²SCAN", "program": "dft", "energy_above_hull_meV_per_atom": 5, "magnetic_order": "none"}, "notes_on_the_results": {"notes": ["Relaxing moves the nearest atoms: 6 Sn by 0.04 Å inwards.", "The vacancy is set against the supercell relaxed without it, which lies 0.10 eV under the undistorted crystal. A learned potential (PET-OMat) gave DFT its first guess, and found no other low minimum by pushing the atoms around this vacancy."]}, "run_times": {"this_property": ["The learned potential PET-OMat, relaxations of a supercell with a vacancy (79 atoms, 1 defect position): 62 s on 16 vCPUs (AMD EPYC).", "r²SCAN relaxation in a fixed cell, 2 runs (2×2×2 k-mesh): 50 s (79 atoms, 6 steps) and 56 s (80 atoms, 5 steps) on 16 vCPUs (AMD EPYC).", "r²SCAN single point, 6 runs: from 27 s (79 atoms, 2×2×2 k-mesh) to 4.0 min (79 atoms, 5×5×5 k-mesh) on 16 vCPUs (AMD EPYC), summing to 11 min.", "r²SCAN single point (40 atoms, 16 k-points): 29 s on 4 vCPUs (AMD EPYC).", "Together these used 3.6 vCPU-hours.", "Its runs, timed or not, include those on the perfect crystal, but not any shared ones behind its element's energy."]}}